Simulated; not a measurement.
{"formula": "TiSnO3", "space_group": "P2_1/m", "property": "point defect", "of": {"defect": "Cl on O's site", "site": ["O", "2e", 0.8059, 0.25, 0.3269]}, "method": {"name": "HSE06 supercell at one k-point, with the atoms held where r²SCAN+rVV10 left them after a search in PBEsol, and corrected for its size", "program": "VASP 6.6.1, with our DFT code for the band gap and the permittivities, and pydefect 0.10.1 for the correction"}, "notes": ["VASP then ran HSE06 on three of the defect's structures and on the perfect cell, with the atoms held. Those are the states that were stable in r²SCAN or might become so, and the hybrid hasn't tested any other charge. The valence-band top is the perfect cell's highest level, moved by r²SCAN's step from its k-point to the true top, and the gap of 3.1 eV is HSE06's by our DFT code. These values leave out spin–orbit coupling, which hardly changes the ground state's gap.", "Only the nearest neighbours are listed, so longer bonds may be left out.", "In such a compound of Ti, HSE06's gap may be too wide as well as too narrow, and the levels' depths err with it.", "The remaining notes are on the crystal's structure and ground state.", "The gap in r²SCAN+rVV10 is typically 20 to 30% too narrow, by our tests."], "caution": "Some of these results are doubtful; see the notes after them.", "structure": {"cell": {"a": 6.151, "b": 3.658, "c": 6.702, "beta": 111.4}, "sites": [["Ti", "2e", 0.0178, 0.25, 0.1936], ["Sn", "2e", 0.4196, 0.25, 0.7225], ["O", "2e", 0.0532, 0.25, 0.902], ["O", "2e", 0.3091, 0.25, 0.3865], ["O", "2e", 0.8059, 0.25, 0.3269]], "relaxed_in": "r²SCAN+rVV10", "starting_structure": "a calculated one from the Alexandria database"}, "values": {"host_band_gap_eV": 3.09, "stable_charges": [1, 0], "transition_levels": [{"charges": "+1/0", "above_valence_band_eV": 1.93, "below_conduction_band_eV": 1.16}]}, "ground_state": {"method": "r²SCAN+rVV10", "program": "our DFT code", "energy_above_hull_meV_per_atom": 68, "magnetic_order": "none"}, "notes_on_the_results": {"notes": ["Charges from +1 to −1 were calculated, in a supercell of 60 atoms whose images lie 9.6 Å apart. There, at one mean-value k-point, away from Γ, VASP relaxed eleven defect structures with PBEsol, and then, with r²SCAN+rVV10, the best at each charge that the defect held. A relaxation stops, often at its first step in the second functional, once it is predicted to gain under 4 meV more in the first or 8 meV in the second, and that gain is counted. One that runs out of steps may have up to 50 meV left. The size correction (after Kumagai and Oba) uses a static permittivity of 11 to 38 by axis. Of three sites it is on the one that is lowest at a charge of +1, by 0.56 and 1.54 eV in PBEsol. Its other charges were started only there, and on another site its levels may differ.", "As the Fermi level rises through the gap, the defect's charge goes from +1 to 0. (+1/0) lies 1.93 eV above the valence-band top and 1.16 eV below the conduction-band bottom. No negative state was found to be stable in the gap (though the crossing (0/−1) lies only 0.02 eV inside the conduction band).", "Counting from the valence-band top, the study from r²SCAN+rVV10's energies, in the same gap, has (+1/0) at 1.99 eV; (0/−1) at 2.60 eV.", "At a charge of +1, it has 1 Ti at 2.32 Å and 2 Sn at 2.76 Å, where O had 1 Ti at 1.83 Å and 2 Sn at 2.25 Å, and lies 0.4 Å off the site. At a charge of 0, with one unpaired electron and 86% of the atoms' spin on one Ti, it has 1 Ti at 2.35 Å and 2 Sn at 2.74 Å, where O had 1 Ti at 1.83 Å and 2 Sn at 2.25 Å, and lies 0.4 Å off the site.", "At a charge of 0, HSE06 leaves a force of 0.9 eV/Å, net of any in the perfect cell, on an atom, so that state might gain up to some tenths of an eV by relaxing.", "The remaining notes are on the crystal's structure and ground state.", "Another structure of this formula, one from the Materials Project in space group R-3, lies 41 meV per atom below the crystal."], "on_the_method": {"known_error": "Twenty donors' levels were 0.13 eV from measured ones on average, but the eight deeper than 0.1 eV were 0.3 off and the worst 1.2."}}, "run_times": {"this_property": ["Our DFT code, r²SCAN single point, 2 runs (10 atoms): 5 s (80 k-points) and 7 s (270 k-points) on 4 vCPUs (AMD EPYC).", "Our DFT code, r²SCAN single point with band energies, 2 runs (10 atoms, 80 k-points): 5 s (bands at 19 k-points) and 9 s (bands at 138 k-points) on 4 vCPUs (AMD EPYC).", "Our DFT code, HSE06 single point with band energies (10 atoms, 80 k-points, bands at 5 k-points): 61 s on 16 vCPUs (AMD EPYC).", "Our DFT code, r²SCAN single point with band energies (10 atoms, 128 k-points, bands at 4 k-points): 8 s on 4 vCPUs (AMD EPYC).", "Our DFT code, r²SCAN DFPT Γ-point phonons, permittivity and Born charges with their ground state (10 atoms, 96 k-points, further k-points of its own for the field's response): 33 s on 16 vCPUs (Intel Xeon).", "pydefect, finite-size charge corrections, 13 runs: 2 to 3 s each on 4 vCPUs, summing to 29 s.", "Its runs, timed or not, include those on the perfect crystal, and the semilocal search for the defect's structures."]}}